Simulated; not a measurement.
{"formula": "CdS", "space_group": "P6_3mc", "property": "Raman spectrum", "method": {"name": "harmonic modes at Γ, from force constants by displacements in r²SCAN+rVV10, and Born charges and Raman tensors by perturbation theory in r²SCAN, with Placzek's formula for a powder's areas at 532 nm and 300 K, off resonance", "program": "The DFT code, with our own scripts for the modes, their symmetries and their areas", "known_error": "In our tests on 40 insulators, half of 110 measured Raman lines were met within 1.4%, and nine in ten within 7%; the line of largest area was the one that is measured strongest in 8 of 10 crystals (whose spectra we took from memory), and no efficiency was set against a measured one."}, "notes": ["Strongest means of largest area. Widths aren't calculated, and a narrow line may stand taller.", "Only a few kinds of bond are examined in naming a mode's motion, so it may also stretch others.", "Polar modes are given at their transverse frequencies, with only the Raman area that is scattered within about 15 cm⁻¹ of those. Their longitudinal and oblique waves scatter at other frequencies, and are left out of the lines, the total and the shares.", "The remaining notes are on the crystal's structure and ground state.", "A crystal with this formula and space group has been made, but this one began from another, predicted structure, and needn't have the same arrangement of atoms.", "The gap in r²SCAN+rVV10 is typically 20 to 30% too narrow, by our tests."], "caution": "Some of these results are doubtful; see the notes after them.", "structure": {"cell": {"a": 4.141, "c": 13.489}, "sites": [["Cd", "2a", 0, 0, 0], ["Cd", "2b", "1/3", "2/3", 0.2502], ["S", "2a", 0, 0, 0.188], ["S", "2b", "1/3", "2/3", 0.4382]], "relaxed_in": "r²SCAN+rVV10", "starting_structure": "a calculated one from the Alexandria database"}, "values": {"lines_allowed_by_symmetry": 10, "strongest_line_cm-1": 243, "strongest_line_percent_of_area": 42, "strongest_line_efficiency_1e-9_per_cm_per_sr": 65, "total_efficiency_1e-9_per_cm_per_sr": 160, "lines": [{"frequency_cm-1": 32, "symmetry": "E2", "area_percent_of_strongest": null, "kinetic_energy_and_motion": "Cd 81%, S 19%"}, {"frequency_cm-1": 33, "symmetry": "E2", "area_percent_of_strongest": null, "kinetic_energy_and_motion": "Cd 81%, S 19%"}, {"frequency_cm-1": 39, "symmetry": "E1", "area_percent_of_strongest": null, "kinetic_energy_and_motion": "Cd 83%, S 17%"}, {"frequency_cm-1": 136, "symmetry": "A1", "area_percent_of_strongest": "<1", "kinetic_energy_and_motion": "Cd 97%"}, {"frequency_cm-1": 232, "symmetry": "A1", "area_percent_of_strongest": 70, "kinetic_energy_and_motion": "S 78%, Cd 22%; stretches Cd–S"}, {"frequency_cm-1": 236, "symmetry": "E1", "area_percent_of_strongest": 61, "kinetic_energy_and_motion": "S 78%, Cd 22%; stretches Cd–S"}, {"frequency_cm-1": 243, "symmetry": "E2", "area_percent_of_strongest": 100, "kinetic_energy_and_motion": "S 81%, Cd 19%; stretches Cd–S"}, {"frequency_cm-1": 246, "symmetry": "E2", "area_percent_of_strongest": 3, "kinetic_energy_and_motion": "S 81%, Cd 19%; stretches Cd–S"}, {"frequency_cm-1": 253, "symmetry": "E1", "area_percent_of_strongest": "<1", "kinetic_energy_and_motion": "S 83%, Cd 17%; stretches Cd–S"}, {"frequency_cm-1": 301, "symmetry": "A1", "area_percent_of_strongest": 4, "kinetic_energy_and_motion": "S 97%; stretches Cd–S"}], "optical_modes_by_where_symmetry_allows_them": {"Raman": "4E2", "Raman and infrared": "3A1 + 3E1", "neither Raman nor infrared": "4B1"}, "mean_electronic_permittivity": 5.44}, "measured": ["Measured on CdS (hexagonal, P63mc): electronic permittivity 5.3 (298 K).", "Measured on CdS (wurtzite, P63mc): electronic permittivity 5.32 (298 K).", "Measured on CdS (wurtzite, P63mc): electronic permittivity 5.4."], "ground_state": {"method": "r²SCAN+rVV10", "program": "dft", "energy_above_hull_meV_per_atom": 0, "magnetic_order": "none"}, "notes_on_the_results": {"notes": ["Its lines under 50 cm⁻¹ aren't counted among the strongest, in the shares or in the efficiencies. They lie close to the laser's own line, and their areas go nearly as the inverse square of an unsure frequency. As calculated, and in percent of the strongest line above 50 cm⁻¹, those areas are 3 at 32, 112 at 33 and 3 at 39 cm⁻¹.", "The line at 232 cm⁻¹ is 70% as strong as the strongest, so the calculation's error could make them change places.", "For the three strongest lines above 50 cm⁻¹, the sites with at least 15% of the kinetic energy are: S1 (47%) and S2 (34%) in the E2 line at 243 cm⁻¹; S1 (40%) and S2 (38%) in the A1 line at 232 cm⁻¹; S2 (40%) and S1 (38%) in the E1 line at 236 cm⁻¹. An element's sites are numbered in the structure's order.", "With a least direct gap of only 1.56 eV in r²SCAN+rVV10, the Raman strengths are rough, and in our test a gap of 1.2 eV gave ZnO the wrong strongest line. They grow fast as a gap narrows, so any error in the gap shows in them, and a laser of 2.33 eV that is near the real gap, or above it, gives other strengths, by resonance.", "A separate calculation of its harmonic spectrum, by frozen waves, found no imaginary mode at its own wavevectors."]}, "run_times": {"this_property": ["r²SCAN+rVV10 finite-difference Γ-point phonons with their ground state (8 atoms, 98 k-points): 21 s on 16 vCPUs (AMD EPYC).", "r²SCAN DFPT permittivity and Born charges with their ground state (8 atoms, 98 k-points, 300-point k-mesh for the density and further k-points of its own for the field's response): 57 s on 4 vCPUs (AMD EPYC).", "r²SCAN DFPT Raman tensors and χ⁽²⁾ with their ground state (8 atoms, 72 k-points, 576-point k-mesh for the density and further k-points of its own for the field's response): 3.1 min on 16 vCPUs (AMD EPYC).", "Together these used 59 vCPU-minutes."]}}